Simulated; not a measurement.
{"formula": "MgPtZn4", "space_group": "P6/mmm", "property": "plasma frequency and Fermi velocity", "method": {"name": "r²SCAN", "program": "The DFT code and BoltzTraP2 26.3.1", "known_error": "In our tests on 28 metals, its plasma frequencies missed the measured ones by 13% in the median and were mostly too high, most of all in the magnets Fe and FeSn, at 1.7 and 2.6 times the measured."}, "notes": ["BoltzTraP2 interpolated the bands from 406 irreducible k-points. The sums over the Fermi surface are at 300 K, without spin–orbit coupling. The plasma frequency is Drude's, unscreened. All electrons are taken to have one mean free path λ, which isn't calculated. Correlations that make electrons heavier are left out."], "structure": {"cell": {"a": 4.335, "c": 5.398}, "sites": [["Mg", "1a", 0, 0, 0], ["Pt", "1b", 0, 0, 0.5], ["Zn", "4h", "1/3", "2/3", 0.2618]], "relaxed_in": "r²SCAN", "starting_structure": "a calculated one from the Alexandria database"}, "values": {"plasma_frequency_eV": 7.09, "rms_fermi_velocity_1e5_m_per_s": 11.2, "resistivity_times_mean_free_path_1e-16_ohm_m2": 11.3, "lowest_plasma_frequency_eV": 5.67, "highest_plasma_frequency_eV": 7.71, "resistivity_times_mean_free_path_along_best_axis_1e-16_ohm_m2": 9.74, "resistivity_times_mean_free_path_along_worst_axis_1e-16_ohm_m2": 16.8}, "ground_state": {"method": "r²SCAN", "program": "dft", "energy_above_hull_meV_per_atom": 71, "magnetic_order": "none"}, "notes_on_the_results": {"notes": ["The plasma frequency is 7.71 eV in the ab plane and 5.67 along c, with a root mean square of 7.09. On their own k-mesh, these sums have 0.22 states per eV and atom at the Fermi level.", "The resistivity times λ is 9.74 × 10⁻¹⁶ Ω m² in the ab plane and 16.8 along c, with a harmonic mean of 11.3.", "The remaining notes are on the crystal's structure and ground state.", "The crystal's relaxation began in space group C2/m with 6 atoms in the primitive cell, and ended within 0.03 Å of the higher symmetry of space group P6/mmm."]}, "run_times": {"this_property": ["r²SCAN single point with band energies, 2 runs (6 atoms, 576 k-points): 22 s (bands at 156 k-points) and 24 s (bands at 320 k-points) on 4 vCPUs (Intel Xeon).", "r²SCAN single point with band energies (6 atoms, 576 k-points, bands at 406 k-points): 9 s on 16 vCPUs (Intel Xeon).", "BoltzTraP2, band interpolation and Boltzmann transport, 2 runs (6 atoms, 5 bands): 7 s (156 irreducible k-points) and 9 s (406 irreducible k-points) on 4 vCPUs (AMD EPYC).", "Together these used 6.5 vCPU-minutes."]}}